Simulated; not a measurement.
{"property": "core-level binding energies and their shifts (XPS)", "surface": "bare monoclinic HfO₂(-111)", "species": "EtSH (ethanethiol), adsorbed whole. Its S is bonded to 1 Hf of the surface. It donates 1 hydrogen bond.", "structure_from": "r²SCAN+rVV10 in our DFT code relaxed it, after a search with a learned potential. It's the lowest structure found in which the adsorbate stays whole, but the search also met a lower product of a reaction. In that functional it lies at -1.18 eV from the clean slab and the free adsorbate.", "series": ["Core levels after adsorption of H2S and the thiols, RSH, on bare monoclinic HfO₂(-111), changing the group R", "Core levels after adsorption of ethyl compounds, EtX, on bare monoclinic HfO₂(-111), changing the head group X", "Core levels after adsorption of EtSH on bare oxides, changing the oxide", "Core levels after adsorption of EtSH on bare HfO₂, changing its form and face", "Core levels after adsorption of EtSH on monoclinic HfO₂(-111), changing how the surface is ended"], "slab": "The slab was cut from the bulk crystal, with 3 trilayers, of which the lowest is held. Its back is bare and relaxed. Here its cell has 72 O, 36 Hf, 2 C, S and 6 H in all, on 1.31 nm², which makes 0.76 of the added species per nm².", "definition": "A binding energy is the energy that takes one electron out of that atom's core shell, with the other electrons relaxed and the nuclei held, as in the main line of an X-ray photoelectron spectrum (XPS). It counts from the clean face's vacuum level, with the substrate's own lines held where they are on the clean face, as spectra are aligned in practice. A measured spectrum counts from the sample's Fermi level, and so lies several eV lower, so it's the distances between the lines here, the substrate's included, that compare with one. A shift is this line less the other, so that a positive one is a higher binding energy. Its initial-state part is the change in the depth of the shell's Kohn–Sham level without a hole, and its final-state part is the rest, which is negative where the hole is better screened. Satellites, multiplets and vibrations are left out.", "method": "Plane-wave PAW DFT in VASP 6.6.1, in r²SCAN, HSE06 and PBEsol, all on that one structure, with a cutoff of 450 eV, real-space projectors, Gaussian smearing of 0.05 eV, the Γ point, and the Coulomb kernel cut off across the vacuum. The PAW files are O, Hf_sv_GW, C, S_GW and H. Each energy is the difference of two self-consistent total energies, with and without the hole (ΔSCF). The hole is spherical and has no spin, and the rest of the core is frozen. The runs have no spin. The electron leaves the slab. Our own classical correction turns the thin slab, with a hole in every cell, into a thick solid with one hole. It treats the hole as a charge in a layered dielectric (after Komsa and Pasquarello, Phys. Rev. Lett. 110, 095505, 2013), whose permittivity is the slab's own answer to a field in r²SCAN. With a hole the bands' fillings are held, with few or no empty bands, so VASP's warnings of too few bands and of their order are expected. The energy is minimised until a step gains under 3 meV, or for at most 16 steps (twice, if those still gain over 30), in PBEsol from the ground state's orbitals, and then in each other functional from the last one's. That aims at the state which grows out of the ground state, though where the hole pulls an empty level down, electrons can drift into it. Charges are Bader's, from critic2, and count the hole's own. They're only a rough guide to a shift, since a hole makes its atom's basin swell, and the border between two atoms of one element moves easily. So a species' gain of Bader electrons overstates what the hole draws from the slab, most of all where its atom is bonded to the surface. A bond here is a distance within about 0.4 Å of the sum of two covalent radii.", "scale": "The calculation gives only differences, so each functional is made to match one measured line of each element, which no shift depends on: S 2p3/2 at 170.2 eV in H2S gas (as given by Jolly, 1980); C 1s at 290.84 eV in CH4 gas (as given by Wang and Chong, 2025); Hf 4f7/2 at 14.2 eV from the Fermi level in hafnium (as given by the X-Ray Data Booklet), with HSE06 made to match r²SCAN on HfCl4 gas instead; O 1s at 539.9 eV in H2O gas (as given by Ozaki et al., 2016). ", "known_errors": "Our lab check was on OH, water and small molecules on oxides, half of them on TiO₂. r²SCAN missed 14 measured shifts between two lines of one element in one sample by 0.30 eV on average, or 11% of their mean size (HSE06 by 0.31 eV and PBEsol by 0.29 eV), and by 1.1 at most, and had the right sign in 14 of the 14 of 0.2 eV or more. It missed 4 distances between lines of unlike elements by 0.34 eV on average, or 0.16% (HSE06 by 0.26 eV and PBEsol by 0.53 eV), and by 0.5 at most. That met our own marks. It had no case like this one, with such a species on this sort of substrate, so these values' errors may be larger. A transition metal's own line in a compound is less sure: r²SCAN missed 6 measured shifts of Ti, Cr, Fe and Co between gases by 0.45 eV on average, or 18% (HSE06 by 0.30 eV). The scale of Hf is set in a metallic crystal, and carries over to other materials less well. On such scales r²SCAN's binding energies of gases were off from measurements by -0.1 to +0.1 eV for Sn, -1.2 to -0.3 eV for Ti, -1.1 to -0.3 eV for Cr, +0.3 to +0.4 eV for Fe and +0.2 to +0.9 eV for Co (at most 0.3%), and no other element was tested. A distance between such a line and another element's has that error too, and shifts between like compounds should be surer. On the molecules by which we chose the PAW files, r²SCAN's shifts differed on average from those of all-electron PySCF, whose whole core relaxes, by 0.29 eV for S (6%; 6 molecules; 0.05 eV in the final-state part alone), 0.05 eV for C (1%; 10 molecules; 0.03 eV in the final-state part alone), 0.04 eV for Hf (2%; 3 molecules; 0.25 eV in the final-state part alone) and 0.03 eV for O (2%; 8 molecules; 0.05 eV in the final-state part alone). In tests on a few insulators and semiconductors, a line moved by 0.03 eV on average and 0.16 at most with the holes twice as far apart, at the same coverage (21 holes, in PBEsol); by 0.03 eV on average and 0.10 at most with a thicker slab (9 holes, in PBEsol); by 0.01 eV on average and 0.08 at most with a finer k-mesh (15 holes, in PBEsol); by 0.03 eV on average and 0.13 at most with a cutoff of 600 eV and exact projectors (9 holes, in r²SCAN). Between our thin slabs of one compound, the distance of the substrate's own lines from each other varies by up to about 0.4 eV (0.7 in SrTiO₃). No shift of a surface species from a free molecule was checked against measurements, and such a one also has the error of the face's vacuum level. The lines are for this coverage, and include the field of the species in the other cells. In three PBEsol tests outside metals, a quarter of the coverage moved a line by 0.14 to 0.37 eV, or 14 to 27% of the species' change to the vacuum level. A line also depends on its structure: bonds 0.02 Å shorter moved one molecule's Hf 4f by 0.22 eV.", "substrate": {"about": "Its own lines are of a hole on one atom near the clean slab's middle, which is only 4 Å under its outermost atoms, moved by their initial-state shifts to the mean of that element's atoms there.", "binding_energy_eV": {"Hf 4f7/2": {"r²SCAN": 21.57, "HSE06": 21.54, "PBEsol": 21.24}, "O 1s": {"r²SCAN": 535.48, "HSE06": 535.48, "PBEsol": 535.65}}, "standard_deviation_of_those_atoms'_levels_in_r²SCAN_eV": {"Hf": 0.1, "O": 0.33}, "electronic_permittivity_in_the_slab's_middle_in_r²SCAN": 4.5, "change_of_the_vacuum_level_from_the_clean_face's_in_r²SCAN_eV": -0.34}, "lines": [{"line": "S 2p3/2", "atom": "S1", "which_is": "S in EtSH, bonded to H and C, and to Hf of the surface", "atoms_like_it_with_itself": 1, "bond_lengths_ang": {"H": [1.38], "C": [1.83], "surface Hf": [2.78]}, "hydrogen_bonds": ["donated to O, 1.84 Å from the H"], "height_over_the_clean_face's_outermost_heavy_atom_ang": 1.6, "binding_energy_eV": {"r²SCAN": 168.39, "HSE06": 168.45, "PBEsol": 168.39}, "shifts": [{"from": "free EtSH's S bonded to H and C", "eV": {"r²SCAN": -0.78, "HSE06": -0.74, "PBEsol": -0.82}, "initial-state_part_in_r²SCAN_eV": 0.92, "final-state_part_in_r²SCAN_eV": -1.7}], "in_r²SCAN": {"bader_charge_without_and_with_the_hole_e": [-0.19, -0.15], "species'_gain_of_bader_electrons_with_the_hole": 0.24, "correction_for_the_hole's_images_already_included_eV": 2.56}}, {"line": "C 1s", "atom": "C2", "which_is": "C in EtSH, bonded to 2 H, C and S", "atoms_like_it_with_itself": 1, "bond_lengths_ang": {"H": [1.09, 1.1], "C": [1.52], "S": [1.83]}, "height_over_the_clean_face's_outermost_heavy_atom_ang": 2.0, "binding_energy_eV": {"r²SCAN": 290.94, "HSE06": 290.99, "PBEsol": 290.9}, "shifts": [{"from": "free EtSH's C bonded to 2 H, C and S", "eV": {"r²SCAN": -0.6, "HSE06": -0.56, "PBEsol": -0.69}, "initial-state_part_in_r²SCAN_eV": 0.83, "final-state_part_in_r²SCAN_eV": -1.43}], "in_r²SCAN": {"bader_charge_without_and_with_the_hole_e": [0.01, -1.04], "species'_gain_of_bader_electrons_with_the_hole": 0.17, "correction_for_the_hole's_images_already_included_eV": 2.64}}, {"line": "C 1s", "atom": "C3", "which_is": "C in EtSH, bonded to 3 H and C", "atoms_like_it_with_itself": 1, "bond_lengths_ang": {"H": [1.09, 1.09, 1.09], "C": [1.52]}, "height_over_the_clean_face's_outermost_heavy_atom_ang": 2.4, "binding_energy_eV": {"r²SCAN": 290.22, "HSE06": 290.24, "PBEsol": 290.18}, "shifts": [{"from": "free EtSH's C bonded to 3 H and C", "eV": {"r²SCAN": -0.68, "HSE06": -0.67, "PBEsol": -0.74}, "initial-state_part_in_r²SCAN_eV": 0.44, "final-state_part_in_r²SCAN_eV": -1.12}], "in_r²SCAN": {"bader_charge_without_and_with_the_hole_e": [0.01, -1.11], "species'_gain_of_bader_electrons_with_the_hole": 0.12, "correction_for_the_hole's_images_already_included_eV": 2.76}}, {"line": "Hf 4f7/2", "atom": "Hf4", "which_is": "surface Hf bonded to 6 O, and to S of the species", "atoms_like_it_with_itself": 1, "bond_lengths_ang": {"O": [2.08, 2.08, 2.11, 2.15, 2.23, 2.28], "species S": [2.78]}, "height_over_the_clean_face's_outermost_heavy_atom_ang": -1.1, "binding_energy_eV": {"r²SCAN": 21.72, "HSE06": 21.72, "PBEsol": 21.38}, "shifts": [{"from": "the substrate's own line", "eV": {"r²SCAN": 0.15, "HSE06": 0.18, "PBEsol": 0.14}, "initial-state_part_in_r²SCAN_eV": 0.16, "final-state_part_in_r²SCAN_eV": -0.01}], "in_r²SCAN": {"bader_charge_without_and_with_the_hole_e": [2.62, 2.71], "correction_for_the_hole's_images_already_included_eV": 2.25}}], "agreement_of_the_functionals": {"shifts_whose_sign_they_agree_on": 4, "shifts_whose_sign_they_disagree_on": 0, "their_mean_span": "0.08 eV, or 15% of the shifts' mean size"}, "clean_face's_top_atoms'_binding_energies_in_r²SCAN_eV": ["Hf bonded to 6 O, 1.4 Å deep: 21.67", "Hf bonded to 7 O, 1.4 Å deep: 21.33"], "structure": {"about": "In Å, with z along the outward normal. The atoms with lines are numbered, and the rest of the species and the slab's nearest atoms follow.", "cell_ang": [[11.87, 0.0, 0.0], [-4.945, 11.033, 0.0], [0.0, 0.0, 23.0]], "atoms": ["S1 0.00 0.00 0.00", "C2 1.57 -0.85 0.40", "C3 1.34 -2.27 0.87", "Hf4 -0.74 -0.54 -2.63", "H 2.30 -2.72 1.16", "H 0.68 -2.29 1.74", "H 0.91 -2.90 0.09", "H 2.06 -0.25 1.16", "H 2.21 -0.81 -0.49", "H 0.58 1.15 -0.50", "O 1.34 2.44 -1.56", "O -0.70 -0.91 -4.67", "O -1.94 -2.13 -2.01", "O 1.27 0.04 -2.86", "O 0.50 -2.29 -2.48", "O -2.76 -0.08 -3.46", "O -1.36 1.59 -2.10", "O 0.72 -4.84 -1.56", "Hf 2.40 -1.76 -3.03", "O 4.27 -2.17 -2.11", "Hf -0.15 3.40 -2.49", "Hf 2.47 1.69 -3.03", "Hf -0.80 -3.97 -2.47", "Hf -3.79 -1.98 -2.99", "Hf -2.42 -0.02 -5.56", "Hf -3.21 1.93 -3.00", "O 4.31 1.60 -2.00", "O 3.64 -0.19 -3.72"]}, "run_times": ["the ground state of a slab in VASP, in PBEsol and then r²SCAN and then HSE06, with its answer to a field (117 atoms): 4,009 s on 16 vCPUs (Intel Xeon).", "a core hole of a slab in VASP, in PBEsol and then r²SCAN and then HSE06, 4 runs (117 atoms): 1,631 to 2,605 s each on 16 vCPUs (AMD EPYC, Intel Xeon)."]}